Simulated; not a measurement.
{"formula": "SrYAuSe3", "space_group": "P2_1/m", "property": "effective masses", "method": {"name": "r²SCAN+rVV10 without spin–orbit coupling or phonons, as the bare bands' conductivity masses, averaged over each edge's carriers at 300 K", "program": "The DFT code and BoltzTraP2 26.3.1"}, "notes": ["A carrier's mass is the harmonic mean over directions.", "The distance to the next band is the least at one k-point, among the states within 0.1 eV of the edge.", "Spin–orbit coupling on its heavy atoms can change the masses markedly."], "caution": "Some of these results are doubtful; see the notes after them.", "structure": {"cell": {"a": 8.281, "b": 4.116, "c": 9.317, "beta": 104.65}, "sites": [["Sr", "2e", 0.2045, 0.25, 0.2492], ["Y", "2e", 0.68, 0.25, 0.1683], ["Au", "2e", 0.1074, 0.25, 0.5814], ["Se", "2e", 0.0874, 0.25, 0.8617], ["Se", "2e", 0.566, 0.25, 0.85], ["Se", "2e", 0.7194, 0.25, 0.4808]], "relaxed_in": "r²SCAN+rVV10", "starting_structure": "a calculated one from the Open Quantum Materials Database"}, "values": {"electron_mass_mₑ": 0.32, "electron_masses_by_direction_mₑ": {"along b": 0.21, "at 5° from a": 0.26, "at 5° from the normal to the ab plane": 1.2}, "electron_density_of_states_mass_mₑ": 0.35, "effective_density_of_conduction_states_at_300_K_per_cm3": 5.1e+18, "conduction_bottom_at": "Γ", "distance_to_the_next_conduction_band_eV": 0.6, "hole_mass_mₑ": 0.61, "hole_masses_by_direction_mₑ": {"along b": 0.24, "at 7° from a": 1.6, "at 7° from the normal to the ab plane": 11}, "hole_density_of_states_mass_mₑ": 1.2, "effective_density_of_valence_states_at_300_K_per_cm3": 3.4e+19, "valence_top_at": "Γ", "distance_to_the_next_valence_band_eV": 0.55}, "ground_state": {"method": "r²SCAN+rVV10", "program": "dft", "energy_above_hull_meV_per_atom": 44, "magnetic_order": "none"}, "notes_on_the_results": {"notes": ["The gap of these bands, 0.40 eV, is well under HSE06's with spin–orbit coupling, 0.89, so a light band's mass is probably too light.", "The remaining notes are on the crystal's structure and ground state.", "In r²SCAN+rVV10, a gap as narrow as this crystal's is often half the real one, or less."], "on_the_method": {"known_error": "These bands' gap is far from HSE06's, which our tests don't cover, and a light band's mass can then be off by a factor of two or more."}}, "run_times": {"this_property": ["r²SCAN+rVV10 single point with band energies, 6 runs (12 atoms, 80 k-points): from 13 s (bands at 52 k-points) to 26 s (bands at 320 k-points) on 16 vCPUs (AMD EPYC), summing to 2.1 min.", "BoltzTraP2, band interpolation and Boltzmann transport (12 atoms, 2 bands, 676 irreducible k-points): 19 s on 4 vCPUs (AMD EPYC).", "Together these used 35 vCPU-minutes."]}}